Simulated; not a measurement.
{"formula": "LuBi3O6", "space_group": "R-3", "property": "pair of antisites", "of": {"defect": "Bi and Lu on each other's sites", "charge": 0}, "method": {"name": "r²SCAN supercell, relaxed in a fixed cell", "program": "dft", "known_error": "It wasn't checked against measurement; in our tests larger cells changed it by up to 0.52 eV, and may change it by more where the two atoms aren't neighbours or leave their sites."}, "notes": ["Only the neutral defect was calculated, though in a crystal with a gap a charged one may cost less.", "An element's sites are numbered in the order in which the structure lists them.", "The values leave out spin–orbit coupling.", "The remaining notes are on the crystal's structure and ground state.", "With spin–orbit coupling a gap in r²SCAN is usually too narrow, so it needn't be nearer the real one than the gap without."], "structure": {"cell": {"a": 10.336, "c": 10.951}, "sites": [["Lu", "3a", 0, 0, 0], ["Lu", "3b", 0, 0, 0.5], ["Bi", "18f", 0.0494, 0.257, 0.2058], ["O", "18f", 0.021, 0.1737, 0.869], ["O", "18f", 0.0526, 0.202, 0.3921]], "relaxed_in": "r²SCAN", "starting_structure": "a calculated one from the Materials Project"}, "values": {"energy_to_exchange_two_nearby_atoms_eV": null}, "ground_state": {"method": "r²SCAN", "program": "dft", "energy_above_hull_meV_per_atom": 67, "magnetic_order": "none"}, "notes_on_the_results": {"notes": ["Its energy isn't settled. Of the 13 atoms over 5.0 Å away, it moves 3 by more than the 0.5 Å that is allowed. The largest such move is O's 0.66 Å, so the supercell may be too small for it, or the crystal unstable. In a supercell of 60 atoms that repeats every 10.3 Å, the calculation gave 0.23 eV for the exchange of Bi–Lu1 (3.32 Å). The swap is set against the supercell relaxed without it, which lies 0.19 eV under the undistorted crystal. A lone swap's energy in this crystal may be very different, so nothing here counts as a value. A learned potential (PET-OMat) gave DFT its first guess.", "The remaining notes are on the crystal's structure and ground state.", "Without spin–orbit coupling, a wide gap in r²SCAN of an oxide of Bi is typically within about 10% of the measured edge of absorption."]}, "run_times": {"this_property": ["The learned potential PET-OMat, relaxations of a supercell with an antisite pair (60 atoms, 3 defect positions): 39 s on 16 vCPUs (AMD EPYC).", "r²SCAN relaxation in a fixed cell, 4 runs (60 atoms, 9 k-points): from 67 s (10 steps) to 2.3 min (14 steps) on 16 vCPUs (Intel Xeon), summing to 6.2 min.", "r²SCAN single point, 8 runs (60 atoms): from 51 s to 1.8 min (both of those: 9 k-points, spin-polarised) on 16 vCPUs (Intel Xeon), summing to 9.3 min.", "r²SCAN single point (20 atoms, 27 k-points): 11 s on 4 vCPUs (Intel Xeon Platinum 8488C).", "r²SCAN single point (20 atoms, 54 k-points): 15 s on 4 vCPUs (AMD EPYC).", "Together these used 4.4 vCPU-hours.", "Its runs, timed or not, include those on the perfect crystal."]}}